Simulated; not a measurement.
{"formula": "Ca2MgSe3", "space_group": "Immm", "property": "relaxed structure and formation energy", "method": {"name": "r²SCAN", "program": "dft", "known_error": "On compounds other than oxides and halides in our tests, it missed measured formation enthalpies by 0.06 eV per atom and volumes by 1.6% on average. Its competing phases and elements may have used any of our builds. Put on one zero, their energies agreed within 0.13 meV per atom in nine of ten, but about one magnetic run in fifty ended in another state."}, "notes": ["A learned potential took the relaxation's first steps, and DFT finished it. No distortion of lower symmetry was looked for, except any that an order of spins or orbitals brings, so the crystal may be unstable against one.", "The hull is built from a list of measured and predicted phases of these elements, in the same method. Most of those were relaxed by a learned potential and then loosely by DFT, which in a few left the potential's cell as it was.", "A label such as Se1 counts that element's sites, in the structure's order.", "The formation energy is relative to fcc Ca, hcp Mg and trigonal Se.", "Our list of phases has no other structure of this formula, so none was compared.", "The gap in r²SCAN is typically 20 to 30% too narrow, by our tests."], "structure": {"cell": {"a": 4.074, "b": 5.842, "c": 12.25}, "sites": [["Ca", "4i", 0, 0, 0.3323], ["Mg", "2a", 0, 0, 0], ["Se", "2d", 0.5, 0, 0.5], ["Se", "4j", 0.5, 0, 0.1553]], "relaxed_in": "r²SCAN", "before_relaxation": {"source": "a calculated one from the Alexandria database", "space_group": "Immm", "cell": {"a": 4.099, "b": 5.871, "c": 12.313}, "sites": [["Ca", "4i", 0, 0, 0.3325], ["Mg", "2a", 0, 0, 0], ["Se", "2d", 0.5, 0, 0.5], ["Se", "4j", 0.5, 0, 0.1552]]}}, "values": {"formation_energy_eV_per_atom": -2.005, "energy_above_hull_meV_per_atom": 35, "cohesive_energy_eV_per_atom": 4.25, "band_gap_eV": 2.76, "gap_is_direct": false, "least_direct_gap_eV": 3.21, "density_g_per_cm3": 3.89, "volume_Å3_per_atom": 24.3, "magnetic_order": "none", "dimensions_of_bonding": 3, "is_polar": false, "nearest_neighbours_Å": {"Mg–Se": 2.79, "Ca–Se": 2.89}, "neighbours": {"Ca": "6 Se (2 at 2.89, 2 at 2.92 and 2 at 2.98 Å) [CaSe₆ octahedron]", "Mg": "6 Se (4 at 2.79 and 2 at 2.92 Å) [MgSe₆ octahedron, angles 86 to 94°]", "Se1": "4 Ca at 2.89 Å and 2 Mg at 2.92 Å", "Se2": "2 Mg at 2.79 Å and 4 Ca (2 at 2.92 and 2 at 2.98 Å)"}, "lowest_mixture_of_other_formulas": [{"formula": "CaSe", "space_group": "Fm-3m", "share_of_atoms": 0.667, "formation_energy_eV_per_atom": -2.324, "structure_is_from": "the Materials Project"}, {"formula": "MgSe", "space_group": "P6_3mc", "share_of_atoms": 0.333, "formation_energy_eV_per_atom": -1.473, "structure_is_from": "the Materials Project"}], "energy_above_that_mixture_meV_per_atom": 35}, "notes_on_the_results": {"notes": ["Through its 6 Se, Ca shares edges with 7 Ca and 5 Mg, and corners with 4 Ca (Ca–Se–Ca 174 to 180°) and 2 Mg. Through its 6 Se, Mg shares edges with 10 Ca and 2 Mg, and corners with 4 Ca and 2 Mg (Mg–Se–Mg 180°).", "The MgSe in the mixture lies 11 meV per atom below a measured form, which is in space group Fm-3m (COD 9008673).", "No moments survive from a start with parallel spins.", "The band gap is indirect, from Γ to the zone-boundary point k = (0, 0, 1). The least direct gap lies at Γ. Here k is in the reciprocal axes of the conventional cell."]}, "run_times": {"relaxation_and_ground_state": ["The learned potential PET-MAD, first guess at the structure, which DFT may not use (6 atoms): 21 s on 4 vCPUs (AMD EPYC).", "r²SCAN single point, 2 runs (6 atoms): 9 s (64 k-points, spin-polarised) and 10 s (243 k-points) on 4 vCPUs (AMD EPYC).", "r²SCAN relaxation (6 atoms, 64 k-points, 4 steps): 8 s on 4 vCPUs (AMD EPYC).", "r²SCAN single point with band energies, 2 runs (6 atoms, 64 k-points): 7 s (bands at 23 k-points) and 12 s (bands at 92 k-points) on 4 vCPUs (AMD EPYC).", "Together these used 4.5 vCPU-minutes."]}}